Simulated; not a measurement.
{"formula": "Ge3Si", "space_group": "P-4m2", "property": "surface energy and band edges", "of": {"face": "(0 0 1)", "terminations": ["Ge, with Si at 1.37 Å beneath it as cut", "Ge, with Ge at 1.43 Å and Si at 2.80 Å beneath it as cut"]}, "method": {"name": "r²SCAN on a slab, with HSE06 for the band edges that are marked so", "program": "dft", "known_error": "In our tests on ten faces, ionisation energies were on average 0.4 eV off in HSE06 and 0.8 in r²SCAN, and up to 1.1 and 1.7 too low (MgO), and seven faces' affinities 0.3 and 0.4 eV off on average, and up to 0.9 and 1.2; the surface energy is untested."}, "notes": ["The band edges are the crystal's own, and leave out the face's states in the gap, which either side may hold.", "The cut breaks 12.7 Ge–Ge (2.45 Å) bonds per nm², for the two new faces together.", "The slab's two sides differ, so its energy and stress are their means, and any pair of numbers is in the order of the terminations.", "The slab is bare and stoichiometric. A learned potential (PET-OMat) chose its cut and starting positions, from which r²SCAN relaxed it, with its middle held. A reconstruction may have been missed."], "caution": "Some of these results are doubtful; see the notes after them.", "structure": {"cell": {"a": 3.967, "c": 5.604}, "sites": [["Ge", "1a", 0, 0, 0], ["Ge", "2g", 0, 0.5, 0.2557], ["Si", "1c", 0.5, 0.5, 0.5]], "relaxed_in": "r²SCAN", "starting_structure": "an ordered model of a disordered alloy, made by putting other elements into a structure from the Materials Project or the Crystallography Open Database and relaxing it with the learned potential PET-OMat", "slab": {"atoms": 32, "thickness_A": 22.4, "surface_cell": {"a": 3.97, "b": 7.93, "gamma": 90.0}}}, "values": {"mean_surface_energy_J_per_m2": 1.17, "ionisation_energy_eV": [4.76, 4.67], "electron_affinity_eV": [4.2, 4.11], "ionisation_energy_hse06_eV": [4.87, 4.8], "electron_affinity_hse06_eV": [3.96, 3.89], "empty_surface_states_below_conduction_bottom_eV": 0.55, "mean_tensile_surface_stress_averaged_over_directions_N_per_m": 0.7, "outer_atoms_move_out_from_slab_middle_A": [{"Ge": {"least": -0.51, "greatest": 0.19}}, {"Ge": {"least": -0.55, "greatest": 0.21}}]}, "ground_state": {"method": "r²SCAN", "program": "dft", "energy_above_hull_meV_per_atom": 8, "magnetic_order": "none"}, "notes_on_the_results": {"notes": ["Relaxing forms new Ge–Ge bonds of 2.46 Å in place of severed ones, and doubles the face's cell.", "It moves Ge atoms by up to 1.3 Å, so the values are of a face that has rearranged, and may no longer end as it was cut.", "The slab has a gap of at most 0.2 eV, because its faces have states of their own or charge passes between them. Moments or a larger reconstruction could widen the gap and lower the energy.", "HSE06 was run on a mesh that is coarse for a slab with no gap, so its band edges are less sure.", "The remaining notes are on the crystal's structure and ground state.", "At its size, the gap in r²SCAN is typically 20 to 40% too narrow, by our tests, and can be under half the real one."]}, "run_times": {"this_property": ["The learned potential PET-OMat, first guess at the structure, which DFT may not use (4 atoms): 7 s on 4 vCPUs (Intel Xeon).", "The learned potential PET-OMat, screening and relaxations of candidate slabs, 3 runs (at most 128 atoms): from 49 s (1 face) to 2.4 min (12 faces) on 16 vCPUs, summing to 4.1 min.", "r²SCAN single point, 18 runs: from 8 s (8 atoms, 1,176 k-points) to 2.2 min (56 atoms, 56 k-points, cell with vacuum) on 16 vCPUs (AMD EPYC), summing to 15 min.", "r²SCAN single point, 10 runs: from 9 s (4 atoms, 360 k-points) to 40 s (8 atoms, 1,176 k-points) on 4 vCPUs, summing to 3.5 min.", "r²SCAN relaxation in a fixed cell, 12 runs (cell with vacuum): from 14 s (16 atoms, 24 k-points, 5 steps) to 2.1 min (56 atoms, 30 k-points, 7 steps) on 16 vCPUs (AMD EPYC), summing to 9.5 min.", "r²SCAN single point with band energies (32 atoms, 98 k-points, bands at 26 k-points, cell with vacuum): 83 s on 16 vCPUs (AMD EPYC).", "r²SCAN single point with band energies, 2 runs (4 atoms, bands at 1 k-point): 4 s (216 k-points) and 5 s (245 k-points) on 4 vCPUs (AMD EPYC).", "HSE06 single point with band energies (4 atoms, 245 k-points, bands at 4 k-points): 15 s on 16 vCPUs (AMD EPYC).", "HSE06 single point, 4 runs (cell with vacuum): from 2.8 min (16 atoms, 24 k-points) to 55 min (40 atoms, 12 k-points) on 16 vCPUs (AMD EPYC), summing to 71 min.", "Together these used 27 vCPU-hours.", "These runs were for 4 cuts of its faces together."]}}